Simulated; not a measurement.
{"formula": "Zn2V2O7", "space_group": "C2/c", "property": "shifts of the vibrations at Γ with pressure", "method": {"name": "harmonic modes at Γ, from force constants by perturbation theory in r²SCAN, in cells with 2% less and more volume, with the shape and atoms relaxed", "program": "The DFT code, with our own scripts for the modes and their slopes", "known_error": "In our tests on 14 insulators without moments, half of 62 measured slopes, all under 10 cm⁻¹ per GPa, were met within 0.4, and nine in ten within 1.1."}, "notes": ["A Grüneisen parameter is −d ln ν/d ln V, and a slope is that times the frequency over the bulk modulus, both at zero pressure and 0 K.", "In our tests, two codes' Grüneisen parameters differed by up to 0.15 for lines above 170 cm⁻¹, and mostly by up to 0.4 for those from 90 to 150, and none under 90 was compared. For a line near 90 cm⁻¹ that pressure softens fast, they were −5.9 and −4.4.", "Polar modes are taken at their transverse frequencies.", "The cell's angles change too, so the axes' changes needn't add up to the volume's.", "The remaining notes are on the crystal's structure and ground state.", "In our tests on thirteen oxides of pentavalent V, the gap in r²SCAN was from 13% narrower than the measured one to 30% wider, and more often wider."], "caution": "Some of these results are doubtful; see the notes after them.", "structure": {"cell": {"a": 7.47, "b": 8.262, "c": 10.1, "beta": 111.62}, "sites": [["Zn", "8f", 0.1773, 0.0744, 0.4791], ["V", "8f", 0.2436, 0.255, 0.7936], ["O", "4e", 0, 0.6879, 0.25], ["O", "8f", 0.1108, 0.096, 0.105], ["O", "8f", 0.2156, 0.2703, 0.3618], ["O", "8f", 0.2169, 0.4163, 0.1143]], "relaxed_in": "r²SCAN", "starting_structure": "a calculated one from the Materials Project"}, "values": {"highest_mode_slope_cm-1_per_GPa": 3.1, "highest_mode_gruneisen_parameter": 0.16, "least_gruneisen_parameter_of_modes_from_50_cm-1": null, "modes": [{"frequency_cm-1": 74, "symmetry": "Au", "allowed_in": "infrared", "gruneisen_parameter": null, "slope_cm-1_per_GPa": null, "kinetic_energy_and_motion": "O 72%; bends V₂O₇ groups"}, {"frequency_cm-1": 74, "symmetry": "Ag", "allowed_in": "Raman", "gruneisen_parameter": -1.4, "slope_cm-1_per_GPa": -2.0, "kinetic_energy_and_motion": "O 65%, V 33%; shifts V₂O₇ groups"}, {"frequency_cm-1": 79, "symmetry": "Bg", "allowed_in": "Raman", "gruneisen_parameter": -0.5, "slope_cm-1_per_GPa": -0.8, "kinetic_energy_and_motion": "Zn 35%, O 33%, V 32%; shifts V₂O₇ groups"}, {"frequency_cm-1": 98, "symmetry": "Bg", "allowed_in": "Raman", "gruneisen_parameter": -0.7, "slope_cm-1_per_GPa": -1.3, "kinetic_energy_and_motion": "O 79%, V 16%; bends V₂O₇ groups"}, {"frequency_cm-1": 102, "symmetry": "Bu", "allowed_in": "infrared", "gruneisen_parameter": -1.2, "slope_cm-1_per_GPa": -2.4, "kinetic_energy_and_motion": "Zn 54%, O 38%"}, {"frequency_cm-1": 103, "symmetry": "Au", "allowed_in": "infrared", "gruneisen_parameter": 0.1, "slope_cm-1_per_GPa": 0.2, "kinetic_energy_and_motion": "Zn 76%, O 22%"}, {"frequency_cm-1": 105, "symmetry": "Ag", "allowed_in": "Raman", "gruneisen_parameter": null, "slope_cm-1_per_GPa": null, "kinetic_energy_and_motion": "O 76%, Zn 17%; bends V₂O₇ groups"}, {"frequency_cm-1": 121, "symmetry": "Bu", "allowed_in": "infrared", "gruneisen_parameter": -0.2, "slope_cm-1_per_GPa": -0.4, "kinetic_energy_and_motion": "O 77%; bends V₂O₇ groups"}, {"frequency_cm-1": 121, "symmetry": "Bg", "allowed_in": "Raman", "gruneisen_parameter": 0.2, "slope_cm-1_per_GPa": 0.4, "kinetic_energy_and_motion": "Zn 69%, O 18%"}, {"frequency_cm-1": 125, "symmetry": "Ag", "allowed_in": "Raman", "gruneisen_parameter": 0.1, "slope_cm-1_per_GPa": 0.3, "kinetic_energy_and_motion": "Zn 86%"}, {"frequency_cm-1": 132, "symmetry": "Bg", "allowed_in": "Raman", "gruneisen_parameter": -1.6, "slope_cm-1_per_GPa": -4.0, "kinetic_energy_and_motion": "O 59%, V 24%, Zn 17%; turns V₂O₇ groups"}, {"frequency_cm-1": 152, "symmetry": "Bu", "allowed_in": "infrared", "gruneisen_parameter": -1.0, "slope_cm-1_per_GPa": -2.9, "kinetic_energy_and_motion": "Zn 37%, V 32%, O 30%"}, {"frequency_cm-1": 154, "symmetry": "Ag", "allowed_in": "Raman", "gruneisen_parameter": 0.3, "slope_cm-1_per_GPa": 1.0, "kinetic_energy_and_motion": "Zn 55%, O 26%, V 19%"}, {"frequency_cm-1": 162, "symmetry": "Au", "allowed_in": "infrared", "gruneisen_parameter": 0.8, "slope_cm-1_per_GPa": 2.4, "kinetic_energy_and_motion": "O 56%, Zn 24%, V 21%"}, {"frequency_cm-1": 173, "symmetry": "Bg", "allowed_in": "Raman", "gruneisen_parameter": 0.22, "slope_cm-1_per_GPa": 0.8, "kinetic_energy_and_motion": "O 43%, Zn 41%, V 16%"}, {"frequency_cm-1": 178, "symmetry": "Ag", "allowed_in": "Raman", "gruneisen_parameter": -0.5, "slope_cm-1_per_GPa": -1.7, "kinetic_energy_and_motion": "Zn 69%, O 22%"}, {"frequency_cm-1": 180, "symmetry": "Au", "allowed_in": "infrared", "gruneisen_parameter": 0.5, "slope_cm-1_per_GPa": 1.8, "kinetic_energy_and_motion": "O 44%, Zn 35%, V 21%"}, {"frequency_cm-1": 190, "symmetry": "Bu", "allowed_in": "infrared", "gruneisen_parameter": 0.34, "slope_cm-1_per_GPa": 1.2, "kinetic_energy_and_motion": "O 50%, Zn 46%"}, {"frequency_cm-1": 204, "symmetry": "Au", "allowed_in": "infrared", "gruneisen_parameter": 0.13, "slope_cm-1_per_GPa": 0.5, "kinetic_energy_and_motion": "Zn 52%, O 43%"}, {"frequency_cm-1": 214, "symmetry": "Bg", "allowed_in": "Raman", "gruneisen_parameter": 0.12, "slope_cm-1_per_GPa": 0.5, "kinetic_energy_and_motion": "Zn 82%"}, {"frequency_cm-1": 219, "symmetry": "Ag", "allowed_in": "Raman", "gruneisen_parameter": 1.32, "slope_cm-1_per_GPa": 5.6, "kinetic_energy_and_motion": "O 69%, Zn 17%; bends V₂O₇ groups"}, {"frequency_cm-1": 247, "symmetry": "Ag", "allowed_in": "Raman", "gruneisen_parameter": 0.63, "slope_cm-1_per_GPa": 3.0, "kinetic_energy_and_motion": "O 74%, V 17%; bends V₂O₇ groups"}, {"frequency_cm-1": 247, "symmetry": "Bg", "allowed_in": "Raman", "gruneisen_parameter": -0.55, "slope_cm-1_per_GPa": -2.6, "kinetic_energy_and_motion": "O 68%, V 17%"}, {"frequency_cm-1": 250, "symmetry": "Bu", "allowed_in": "infrared", "gruneisen_parameter": -0.69, "slope_cm-1_per_GPa": -3.4, "kinetic_energy_and_motion": "O 42%, Zn 33%, V 25%"}, {"frequency_cm-1": 258, "symmetry": "Bu", "allowed_in": "infrared", "gruneisen_parameter": 0.57, "slope_cm-1_per_GPa": 2.9, "kinetic_energy_and_motion": "O 67%, Zn 19%"}, {"frequency_cm-1": 259, "symmetry": "Au", "allowed_in": "infrared", "gruneisen_parameter": 0.3, "slope_cm-1_per_GPa": 1.5, "kinetic_energy_and_motion": "O 79%, V 15%; bends V₂O₇ groups"}, {"frequency_cm-1": 286, "symmetry": "Bg", "allowed_in": "Raman", "gruneisen_parameter": 0.74, "slope_cm-1_per_GPa": 4.1, "kinetic_energy_and_motion": "O 70%, V 25%; bends V₂O₇ groups"}, {"frequency_cm-1": 296, "symmetry": "Ag", "allowed_in": "Raman", "gruneisen_parameter": 0.99, "slope_cm-1_per_GPa": 5.7, "kinetic_energy_and_motion": "O 63%, Zn 26%"}, {"frequency_cm-1": 298, "symmetry": "Au", "allowed_in": "infrared", "gruneisen_parameter": 0.48, "slope_cm-1_per_GPa": 2.8, "kinetic_energy_and_motion": "O 50%, Zn 27%, V 23%; bends V₂O₇ groups"}, {"frequency_cm-1": 309, "symmetry": "Bg", "allowed_in": "Raman", "gruneisen_parameter": 0.19, "slope_cm-1_per_GPa": 1.1, "kinetic_energy_and_motion": "O 82%; bends V₂O₇ groups"}, {"frequency_cm-1": 311, "symmetry": "Bu", "allowed_in": "infrared", "gruneisen_parameter": -0.21, "slope_cm-1_per_GPa": -1.2, "kinetic_energy_and_motion": "O 94%; bends V₂O₇ groups"}, {"frequency_cm-1": 320, "symmetry": "Bu", "allowed_in": "infrared", "gruneisen_parameter": -0.16, "slope_cm-1_per_GPa": -1.0, "kinetic_energy_and_motion": "O 76%, V 21%; bends V₂O₇ groups"}, {"frequency_cm-1": 337, "symmetry": "Bg", "allowed_in": "Raman", "gruneisen_parameter": 1.0, "slope_cm-1_per_GPa": 6.6, "kinetic_energy_and_motion": "O 84%; bends V₂O₇ groups"}, {"frequency_cm-1": 347, "symmetry": "Au", "allowed_in": "infrared", "gruneisen_parameter": -0.17, "slope_cm-1_per_GPa": -1.1, "kinetic_energy_and_motion": "O 80%; bends V₂O₇ groups"}, {"frequency_cm-1": 359, "symmetry": "Ag", "allowed_in": "Raman", "gruneisen_parameter": 0.15, "slope_cm-1_per_GPa": 1.1, "kinetic_energy_and_motion": "O 63%, V 31%; bends V₂O₇ groups"}, {"frequency_cm-1": 361, "symmetry": "Bu", "allowed_in": "infrared", "gruneisen_parameter": 0.81, "slope_cm-1_per_GPa": 5.7, "kinetic_energy_and_motion": "O 77%, V 18%; bends V₂O₇ groups"}, {"frequency_cm-1": 364, "symmetry": "Bg", "allowed_in": "Raman", "gruneisen_parameter": 0.35, "slope_cm-1_per_GPa": 2.5, "kinetic_energy_and_motion": "O 67%, V 32%; bends V₂O₇ groups"}, {"frequency_cm-1": 371, "symmetry": "Ag", "allowed_in": "Raman", "gruneisen_parameter": -0.15, "slope_cm-1_per_GPa": -1.1, "kinetic_energy_and_motion": "O 94%; bends V₂O₇ groups"}, {"frequency_cm-1": 372, "symmetry": "Au", "allowed_in": "infrared", "gruneisen_parameter": 0.62, "slope_cm-1_per_GPa": 4.5, "kinetic_energy_and_motion": "O 86%; bends V₂O₇ groups"}, {"frequency_cm-1": 380, "symmetry": "Au", "allowed_in": "infrared", "gruneisen_parameter": 0.31, "slope_cm-1_per_GPa": 2.3, "kinetic_energy_and_motion": "O 86%; bends V₂O₇ groups"}, {"frequency_cm-1": 383, "symmetry": "Bg", "allowed_in": "Raman", "gruneisen_parameter": 0.71, "slope_cm-1_per_GPa": 5.3, "kinetic_energy_and_motion": "O 77%; bends V₂O₇ groups"}, {"frequency_cm-1": 385, "symmetry": "Ag", "allowed_in": "Raman", "gruneisen_parameter": 0.59, "slope_cm-1_per_GPa": 4.4, "kinetic_energy_and_motion": "O 74%, V 20%; bends V₂O₇ groups"}, {"frequency_cm-1": 410, "symmetry": "Bu", "allowed_in": "infrared", "gruneisen_parameter": 0.73, "slope_cm-1_per_GPa": 5.8, "kinetic_energy_and_motion": "O 89%; bends V₂O₇ groups"}, {"frequency_cm-1": 434, "symmetry": "Bg", "allowed_in": "Raman", "gruneisen_parameter": 0.54, "slope_cm-1_per_GPa": 4.5, "kinetic_energy_and_motion": "O 90%; bends V₂O₇ groups"}, {"frequency_cm-1": 451, "symmetry": "Bu", "allowed_in": "infrared", "gruneisen_parameter": 0.81, "slope_cm-1_per_GPa": 7.0, "kinetic_energy_and_motion": "O 92%; bends V₂O₇ groups"}, {"frequency_cm-1": 452, "symmetry": "Ag", "allowed_in": "Raman", "gruneisen_parameter": 0.82, "slope_cm-1_per_GPa": 7.2, "kinetic_energy_and_motion": "O 86%; bends V₂O₇ groups"}, {"frequency_cm-1": 472, "symmetry": "Au", "allowed_in": "infrared", "gruneisen_parameter": 0.51, "slope_cm-1_per_GPa": 4.7, "kinetic_energy_and_motion": "O 82%, V 17%; bends V₂O₇ groups"}, {"frequency_cm-1": 525, "symmetry": "Ag", "allowed_in": "Raman", "gruneisen_parameter": -0.37, "slope_cm-1_per_GPa": -3.8, "kinetic_energy_and_motion": "V 57%, O 43%; stretches V–O symmetrically"}, {"frequency_cm-1": 533, "symmetry": "Au", "allowed_in": "infrared", "gruneisen_parameter": -0.14, "slope_cm-1_per_GPa": -1.4, "kinetic_energy_and_motion": "O 49%, V 48%; stretches V–O symmetrically"}, {"frequency_cm-1": 685, "symmetry": "Bu", "allowed_in": "infrared", "gruneisen_parameter": 0.59, "slope_cm-1_per_GPa": 7.9, "kinetic_energy_and_motion": "O 75%, V 25%; stretches V–O"}, {"frequency_cm-1": 738, "symmetry": "Au", "allowed_in": "infrared", "gruneisen_parameter": 0.41, "slope_cm-1_per_GPa": 5.9, "kinetic_energy_and_motion": "O 61%, V 39%; stretches V–O antisymmetrically"}, {"frequency_cm-1": 738, "symmetry": "Bg", "allowed_in": "Raman", "gruneisen_parameter": 0.66, "slope_cm-1_per_GPa": 9.5, "kinetic_energy_and_motion": "O 79%, V 20%; stretches V–O"}, {"frequency_cm-1": 777, "symmetry": "Bu", "allowed_in": "infrared", "gruneisen_parameter": 0.48, "slope_cm-1_per_GPa": 7.3, "kinetic_energy_and_motion": "O 62%, V 38%; stretches V–O antisymmetrically"}, {"frequency_cm-1": 819, "symmetry": "Ag", "allowed_in": "Raman", "gruneisen_parameter": 0.45, "slope_cm-1_per_GPa": 7.2, "kinetic_energy_and_motion": "O 71%, V 28%; stretches V–O antisymmetrically"}, {"frequency_cm-1": 822, "symmetry": "Au", "allowed_in": "infrared", "gruneisen_parameter": 0.2, "slope_cm-1_per_GPa": 3.2, "kinetic_energy_and_motion": "O 74%, V 26%; stretches V–O"}, {"frequency_cm-1": 853, "symmetry": "Bu", "allowed_in": "infrared", "gruneisen_parameter": 0.54, "slope_cm-1_per_GPa": 8.9, "kinetic_energy_and_motion": "O 80%, V 20%; stretches V–O antisymmetrically"}, {"frequency_cm-1": 863, "symmetry": "Ag", "allowed_in": "Raman", "gruneisen_parameter": 0.32, "slope_cm-1_per_GPa": 5.3, "kinetic_energy_and_motion": "O 73%, V 27%; stretches V–O antisymmetrically"}, {"frequency_cm-1": 870, "symmetry": "Bg", "allowed_in": "Raman", "gruneisen_parameter": 0.5, "slope_cm-1_per_GPa": 8.4, "kinetic_energy_and_motion": "O 74%, V 26%; stretches V–O antisymmetrically"}, {"frequency_cm-1": 924, "symmetry": "Bg", "allowed_in": "Raman", "gruneisen_parameter": 0.43, "slope_cm-1_per_GPa": 7.8, "kinetic_energy_and_motion": "O 91%; stretches V–O"}, {"frequency_cm-1": 928, "symmetry": "Ag", "allowed_in": "Raman", "gruneisen_parameter": 0.07, "slope_cm-1_per_GPa": 1.3, "kinetic_energy_and_motion": "O 88%; stretches V–O"}, {"frequency_cm-1": 932, "symmetry": "Au", "allowed_in": "infrared", "gruneisen_parameter": 0.0, "slope_cm-1_per_GPa": 0.0, "kinetic_energy_and_motion": "O 84%, V 16%; stretches V–O"}, {"frequency_cm-1": 946, "symmetry": "Bu", "allowed_in": "infrared", "gruneisen_parameter": 0.03, "slope_cm-1_per_GPa": 0.6, "kinetic_energy_and_motion": "O 87%; stretches V–O"}, {"frequency_cm-1": 979, "symmetry": "Bg", "allowed_in": "Raman", "gruneisen_parameter": 0.16, "slope_cm-1_per_GPa": 3.1, "kinetic_energy_and_motion": "O 75%, V 25%; stretches V–O antisymmetrically"}], "bulk_modulus_GPa": 52, "percent_change_of_axes_for_1_percent_of_volume": {"a": 0.78, "b": 0.07, "c": 0.14}}, "measured": ["Measured: bulk modulus 58 GPa (powder, synchrotron XRD under pressure)."], "ground_state": {"method": "r²SCAN", "program": "dft", "energy_above_hull_meV_per_atom": 0, "magnetic_order": "none"}, "notes_on_the_results": {"notes": ["The lines at 74 and 105 cm⁻¹ move too unevenly on the two sides to have a single slope. Squeezing and stretching give Grüneisen parameters of 3.44 and −2.24 at 74 cm⁻¹; 3.93 and 1.01 at 105 cm⁻¹. Any other figure for such a line is the mean of the two sides', and counts as no value.", "A separate calculation of its harmonic spectrum, by frozen waves, found no imaginary mode at its own wavevectors."]}, "run_times": {"this_property": ["r²SCAN relaxation in a fixed cell, 7 runs (22 atoms, 144 k-points): from 25 s (4 steps) to 74 s (5 steps) on 16 vCPUs (AMD EPYC), summing to 4.6 min.", "r²SCAN DFPT Γ-point phonons with their ground state, 3 runs (22 atoms, 48 k-points): 53 to 56 s each on 16 vCPUs (AMD EPYC), summing to 2.7 min.", "Together these used 2.0 vCPU-hours."]}}